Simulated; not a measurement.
{"material": "amorphous Hf₇₀Mg₂₄Lu₆ oxide", "family": "amorphous high-κ oxides", "design": {"base": "Hf", "second": "Lu", "second_percent": 6, "third": "Mg", "third_percent": 24, "fourth": null, "fourth_percent": 0, "nitrogen": 0}, "nominal_atomic_percent": {"Hf": 25.64, "Lu": 2.2, "Mg": 8.79, "O": 63.37}, "method": "One cell of this glass, which learned potentials quenched from the melt and DFT then relaxed. One cell's values scatter about the glass's. Springs kept the hot anions from pairing. So fast a quench leaves more disorder than a real glass has, and the composition may really crystallise or unmix. VASP then calculated the cells in r²SCAN+rVV10 at one k-point, without spin. A cell counts as relaxed if no force is over 0.15 eV/Å. A learned potential proposes how the ions follow a strain or a field, and directions in which it slides are pinned. That can leave one cell's modulus a fifth too high. The moduli are Voigt's averages, an upper bound. Neighbours are counted within 1.32 times the cation's usual distance to its three nearest anions, and their means are over the cations. The mean bond length averages each kind of bond's median. The formation energy is from the elements' crystals and molecules, whose runs had their own cutoff and k-meshes, with no correction. The electrons' responses are plain r²SCAN's. The spectrum is of independent electrons on a finer mesh, with the empty bands raised by HSE06's shift. Tauc's line is fitted where α is 30,000 to 200,000 per cm, and no gap is given where it ends well below the cells' lowest transitions. The index is at 633 nm, from ε∞ in a finite field, with that spectrum's dispersion.", "check_against_measurements": {"summary": "Against measurements on dense films and bulk glasses of oxides and oxynitrides, this method's mean error, and its root-mean-square error in a change, were: density 1% low and 5% (45 cases); Young's modulus 18% low and 21% (29 cases); index 1% high and 3% (34 cases); dielectric constant κ 3% low and 37% (76 cases); Tauc gap 13% low and 23% (31 cases, and 1 with no value). Over amorphous materials of all sorts, they were 1% high and 2% for 50 bond lengths, and 1% high and 13% for 53 coordination numbers. No formation energy or thermal conductivity was compared.", "properties": {"density": {"bar": "met", "least_change_taken_as_resolved": "12%"}, "Young's modulus": {"bar": "missed, with an error in a change of 21% (23% among films), against a bar of 11% and 64% for predicting no change", "least_change_taken_as_resolved": "26%"}, "refractive index": {"bar": "missed, with an error in a change of 4.1% among films, against a bar of 3.5% and 19% for predicting no change", "least_change_taken_as_resolved": "7%"}, "dielectric constant κ": {"bar": "missed, with an error in a change of 37% (45% among films), against a bar of 15% and 90% for predicting no change", "least_change_taken_as_resolved": "57%"}, "Tauc gap": {"bar": "missed, with an error in a change of 23%, against a bar of 9% and 39% for predicting no change", "least_change_taken_as_resolved": "26%"}, "mean bond length": {"bar": "missed, with an error in a change of 2.7% among films, against a bar of 2% and 22% for predicting no change", "least_change_taken_as_resolved": "4%"}, "mean coordination number": {"bar": "missed, with an error in a change of 13% (15% among films), against a bar of 10% and 69% for predicting no change", "least_change_taken_as_resolved": "17%"}}}, "atoms_in_the_cell": {"Hf": 26, "Lu": 2, "Mg": 9, "O": 64}, "density_g_per_cm3": 8.4, "youngs_modulus_gpa": 131.696, "mean_coordination": 5.946, "mean_bond_length_angstrom": 2.102, "formation_energy_ev_per_atom": -3.573, "bulk_modulus_gpa": 110.848, "shear_modulus_gpa": 50.575, "failures": [], "structure_from_the_learned_potential": {"cubic_cell_side_angstrom": 10.725, "positions_angstrom": {"Hf": [[5.616, 8.961, 2.584], [0.437, 7.023, 4.857], [9.75, 7.17, 7.69], [6.89, 8.652, 7.744], [5.159, 0.931, 8.431], [7.187, 2.944, 0.531], [1.108, 9.782, 7.506], [2.283, 1.984, 9.06], [6.239, 3.76, 3.71], [9.569, 3.128, 4.803], [8.659, 0.926, 7.203], [2.182, 4.357, 3.728], [6.3, 0.745, 5.2], [3.193, 1.456, 5.555], [4.743, 7.811, 10.379], [4.157, 4.44, 0.62], [8.119, 8.52, 4.685], [9.925, 0.502, 10.491], [7.144, 5.417, 8.889], [4.502, 1.29, 2.373], [4.643, 4.098, 6.602], [9.992, 3.692, 8.65], [10.055, 4.553, 0.943], [1.237, 1.882, 1.918], [0.159, 10.429, 4.56], [3.798, 7.443, 7.496]], "Lu": [[2.281, 9.847, 0.14], [7.07, 10.314, 10.634]], "Mg": [[10.482, 8.898, 1.916], [2.466, 7.818, 2.593], [8.21, 0.666, 2.95], [1.453, 6.894, 10.089], [3.813, 9.349, 5.212], [1.547, 4.632, 6.705], [8.063, 5.915, 2.996], [8.377, 7.621, 0.307], [4.939, 6.304, 3.516]], "O": [[8.29, 1.147, 0.942], [10.458, 8.622, 6.035], [5.067, 5.0, 4.868], [3.597, 5.074, 2.42], [4.632, 0.205, 6.485], [8.449, 1.326, 4.991], [9.317, 1.771, 8.961], [5.989, 4.546, 10.345], [2.099, 10.705, 4.802], [6.894, 9.988, 3.78], [5.615, 6.958, 8.669], [5.098, 2.518, 5.241], [3.572, 6.187, 10.547], [3.087, 8.323, 9.215], [5.241, 8.297, 6.462], [6.272, 5.249, 2.435], [4.161, 8.105, 3.679], [8.091, 7.355, 9.125], [9.533, 2.919, 6.747], [3.331, 5.552, 7.202], [2.106, 6.35, 4.003], [9.221, 6.302, 1.411], [8.481, 4.104, 10.112], [4.521, 0.164, 4.032], [2.694, 3.486, 5.619], [5.632, 9.59, 9.14], [6.476, 8.175, 0.781], [0.362, 4.501, 4.822], [0.943, 0.175, 9.354], [7.5, 9.94, 6.205], [0.122, 2.411, 0.229], [2.868, 3.117, 10.704], [6.551, 1.763, 3.348], [2.844, 0.699, 1.452], [0.367, 8.269, 8.733], [6.811, 7.508, 3.549], [0.866, 3.988, 2.203], [8.537, 3.595, 1.95], [8.081, 7.495, 6.532], [2.19, 0.883, 7.241], [0.528, 6.258, 6.761], [6.743, 1.525, 7.142], [1.17, 3.424, 8.166], [1.276, 8.035, 0.945], [9.1, 9.405, 0.46], [3.884, 8.704, 1.222], [5.361, 2.973, 1.601], [6.376, 1.577, 9.917], [9.367, 6.954, 4.091], [5.66, 10.677, 1.463], [0.191, 5.281, 9.975], [0.925, 8.676, 3.632], [0.02, 1.628, 3.63], [6.349, 4.5, 7.425], [8.995, 5.272, 7.906], [8.253, 10.152, 8.652], [0.438, 0.047, 1.355], [2.486, 8.611, 6.541], [9.327, 9.736, 3.438], [2.862, 2.402, 3.29], [10.494, 0.242, 6.511], [7.995, 4.285, 4.457], [3.581, 0.509, 9.601], [4.027, 2.607, 7.986]]}}, "structure_relaxed_by_dft": {"cubic_cell_side_angstrom": 10.721, "positions_angstrom": {"Hf": [[5.595, 8.973, 2.596], [0.439, 7.006, 4.865], [9.751, 7.163, 7.699], [6.908, 8.657, 7.743], [5.154, 0.927, 8.427], [7.179, 2.945, 0.52], [1.11, 9.775, 7.492], [2.27, 1.98, 9.064], [6.233, 3.758, 3.696], [9.559, 3.13, 4.794], [8.656, 0.933, 7.198], [2.172, 4.351, 3.721], [6.3, 0.742, 5.194], [3.19, 1.458, 5.574], [4.745, 7.824, 10.369], [4.167, 4.451, 0.619], [8.107, 8.517, 4.685], [9.92, 0.494, 10.48], [7.14, 5.418, 8.883], [4.492, 1.302, 2.376], [4.64, 4.09, 6.594], [9.984, 3.689, 8.638], [10.036, 4.543, 0.937], [1.237, 1.881, 1.91], [0.165, 10.413, 4.555], [3.814, 7.447, 7.484]], "Lu": [[2.282, 9.836, 0.139], [7.067, 10.308, 10.648]], "Mg": [[10.477, 8.894, 1.919], [2.46, 7.799, 2.597], [8.216, 0.682, 2.949], [1.444, 6.88, 10.093], [3.793, 9.348, 5.208], [1.567, 4.633, 6.718], [8.051, 5.922, 3.011], [8.374, 7.615, 0.314], [4.943, 6.305, 3.515]], "O": [[8.292, 1.149, 0.932], [10.468, 8.614, 6.041], [5.07, 4.997, 4.864], [3.59, 5.085, 2.416], [4.622, 0.204, 6.481], [8.429, 1.344, 4.987], [9.31, 1.772, 8.958], [5.992, 4.544, 10.34], [2.101, 10.691, 4.821], [6.896, 9.99, 3.779], [5.627, 6.97, 8.663], [5.089, 2.51, 5.231], [3.58, 6.192, 10.526], [3.113, 8.353, 9.199], [5.253, 8.305, 6.452], [6.268, 5.25, 2.416], [4.149, 8.099, 3.69], [8.094, 7.356, 9.123], [9.541, 2.916, 6.739], [3.346, 5.554, 7.194], [2.123, 6.343, 4.028], [9.208, 6.285, 1.419], [8.48, 4.094, 10.112], [4.53, 0.138, 4.014], [2.685, 3.484, 5.615], [5.641, 9.598, 9.129], [6.475, 8.185, 0.785], [0.352, 4.513, 4.799], [0.942, 0.165, 9.348], [7.509, 9.944, 6.201], [0.137, 2.403, 0.21], [2.886, 3.112, 10.706], [6.54, 1.759, 3.342], [2.838, 0.701, 1.448], [0.381, 8.26, 8.734], [6.792, 7.505, 3.546], [0.861, 3.984, 2.19], [8.539, 3.562, 1.958], [8.086, 7.502, 6.533], [2.178, 0.877, 7.246], [0.522, 6.235, 6.767], [6.735, 1.516, 7.145], [1.173, 3.426, 8.172], [1.276, 8.019, 0.953], [9.094, 9.396, 0.47], [3.884, 8.693, 1.233], [5.359, 2.983, 1.61], [6.365, 1.591, 9.916], [9.358, 6.96, 4.095], [5.638, 10.682, 1.461], [0.174, 5.285, 9.962], [0.922, 8.662, 3.633], [0.022, 1.629, 3.638], [6.341, 4.485, 7.43], [8.978, 5.269, 7.905], [8.273, 10.148, 8.657], [0.433, 0.044, 1.359], [2.478, 8.586, 6.529], [9.318, 9.737, 3.445], [2.863, 2.403, 3.288], [10.48, 0.241, 6.498], [7.993, 4.29, 4.444], [3.575, 0.51, 9.596], [4.006, 2.589, 7.953]]}}, "run_times": ["melt and quench on the learned potential PET-MAD-S 1.6 (with VASP's single points, to correct its pressure), 6 runs (101 atoms): 6,065 to 9,370 s each on 4 vCPUs (AMD EPYC).", "r²SCAN+rVV10 relaxation in VASP, 6 runs (101 atoms): 313 to 3,295 s each on 16 vCPUs (AMD EPYC, Intel Xeon).", "r²SCAN response to a field in VASP, 4 runs (101 atoms): 1,412 to 2,659 s each on 16 vCPUs (AMD EPYC, Intel Xeon).", "r²SCAN+rVV10 force constants in VASP, 4 runs (101 atoms): 380 to 1,006 s each on 16 vCPUs (AMD EPYC, Intel Xeon).", "r²SCAN+rVV10 elastic constants in VASP, 6 runs (101 atoms): 518 to 1,839 s each on 16 vCPUs (AMD EPYC, Intel Xeon).", "HSE06 levels in VASP, 4 runs (101 atoms): 222 to 420 s each on 16 vCPUs (AMD EPYC, Intel Xeon).", "r²SCAN optical spectrum in VASP, 4 runs (101 atoms): 667 to 974 s each on 16 vCPUs (AMD EPYC, Intel Xeon)."]}